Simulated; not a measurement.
{"formula": "Ta5Cr4Rh", "space_group": "P4/mmm", "property": "relaxed structure and formation energy", "method": {"name": "r²SCAN", "program": "our DFT code", "known_error": "On magnetic metals in our tests, it missed measured formation enthalpies by 0.08 eV per atom and volumes by 2% on average. Its competing phases and elements may have used any of our builds. Put on one zero, their energies agreed within 0.13 meV per atom in nine of ten, but about one magnetic run in fifty ended in another state."}, "notes": ["A learned potential took the relaxation's first steps, and DFT finished it. No distortion of lower symmetry was looked for, except any that an order of spins or orbitals brings, so the crystal may be unstable against one.", "The values with spin–orbit coupling rest on a further run, with no atom moved and the spins started along c. All the others leave it out. In our tests on six compounds, our DFT code and VASP differed by 0.01 eV per atom on average in the coupling's effect on the formation energy.", "The hull is built from a list of measured and predicted phases of these elements, in the same method. Most of those were relaxed by a learned potential and then loosely by DFT, which in a few left the potential's cell as it was.", "In our tests the cohesive energies of 22 transition metals missed by 0.4 eV per atom on average, and a compound carries its elements' errors in proportion.", "The states at the Fermi level are averaged over about 0.1 eV.", "A label such as Ta1 counts that element's sites, in the structure's order.", "The formation energy is relative to bcc Ta, antiferromagnetic bcc Cr and fcc Rh.", "Our list of phases has no other structure of this formula, so none was compared.", "r²SCAN puts the magnetic metals Cr, Fe and Co too low in energy beside many of their compounds, so one that has been made can seem unstable, most of all where that element is among its competing phases. In our tests, the formation energies of CoSb, Co₂P, Zr₂Co, HfCo₂, FeGe, FeSi and Cr₃Si lay about 0.1 to 0.2 eV per atom above measured ones, but those of Pt's alloys with Cr or Fe (CrPt₃, FePt, FePt₃ and Fe₃Pt) lay about as far below.", "r²SCAN can give a metal moments that are too large, or that the real one lacks, and can choose the wrong order."], "caution": "Some of these results are doubtful; see the notes after them.", "values": {"formation_energy_eV_per_atom": -0.061, "energy_above_hull_meV_per_atom": 87, "cohesive_energy_eV_per_atom": 5.98, "band_gap_eV": 0.0, "states_at_fermi_level_per_eV_per_atom": 0.58, "unenhanced_sommerfeld_coefficient_mJ_per_K2_per_mol_of_atoms": 1.37, "density_g_per_cm3": 13.48, "volume_Å3_per_atom": 14.98, "magnetic_order": "ferromagnetic", "kind_of_order_is_decided_in_this_method": false, "net_moment_μB_per_formula_unit": 1.68, "formation_energy_with_spin_orbit_eV_per_atom": -0.072, "band_gap_with_spin_orbit_eV": 0.0, "states_at_fermi_level_with_spin_orbit_per_eV_per_atom": 0.59, "dimensions_of_bonding": 3, "is_polar": false, "nearest_neighbours_Å": {"Ta–Cr": 2.62, "Ta–Rh": 2.76}, "neighbours": {"Ta1": "8 Cr at 2.68 Å and 6 Ta at 3.10 Å", "Ta2": "8 Cr (4 at 2.69 and 4 at 2.70 Å) and 6 Ta (1 at 3.01 and 5 at 3.10 Å)", "Ta3": "4 Cr at 2.62 Å, 4 Rh at 2.76 Å and 6 Ta (1 at 3.01, 4 at 3.10 and 1 at 3.35 Å)", "Cr1": "8 Ta (4 at 2.68 and 4 at 2.69 Å) and 6 Cr (1 at 3.09, 4 at 3.10 and 1 at 3.13 Å)", "Cr2": "8 Ta (4 at 2.62 and 4 at 2.70 Å), 5 Cr (4 at 3.10 and 1 at 3.13 Å) and 1 Rh at 3.11 Å", "Rh": "8 Ta at 2.76 Å, 4 Rh at 3.10 Å and 2 Cr at 3.11 Å"}, "lowest_mixture_of_other_formulas": [{"formula": "Ta5Rh", "space_group": "C2/m", "share_of_atoms": 0.6, "formation_energy_eV_per_atom": -0.247, "structure_is_from": "Alexandria"}, {"formula": "Cr", "share_of_atoms": 0.4}], "energy_above_that_mixture_meV_per_atom": 87}, "structure": {"cell": {"a": 3.102, "c": 15.564}, "sites": [["Ta", "1a", 0, 0, 0], ["Ta", "2g", 0, 0, 0.1993], ["Ta", "2g", 0, 0, 0.3925], ["Cr", "2h", 0.5, 0.5, 0.0992], ["Cr", "2h", 0.5, 0.5, 0.3001], ["Rh", "1d", 0.5, 0.5, 0.5]], "relaxed_in": "r²SCAN", "before_relaxation": {"source": "a calculated one from the Alexandria database", "space_group": "P4/mmm", "cell": {"a": 3.115, "c": 15.609}, "sites": [["Ta", "1a", 0, 0, 0], ["Ta", "2g", 0, 0, 0.1981], ["Ta", "2g", 0, 0, 0.3919], ["Cr", "2h", 0.5, 0.5, 0.0988], ["Cr", "2h", 0.5, 0.5, 0.2992], ["Rh", "1d", 0.5, 0.5, 0.5]]}}, "notes_on_the_results": {"notes": ["The magnetic order is undecided, since the lowest states are too close to rank with confidence."]}, "run_times": {"relaxation_and_ground_state": ["The learned potential PET-OMat, first guess at the structure, which DFT may not use (10 atoms): 5 s on 4 vCPUs (AMD EPYC).", "Our DFT code, r²SCAN single point, 11 runs (10 atoms): from 14 s (256 k-points, light settings) to 45 s (256 k-points, spin-polarised, light settings) on 4 vCPUs (Intel Xeon), summing to 5.0 min.", "Our DFT code, r²SCAN single point, 18 runs (spin-polarised): from 16 s (20 atoms, 128 k-points, light settings) to 1.9 min (40 atoms, 144 k-points) on 16 vCPUs (Intel Xeon), summing to 9.5 min.", "Our DFT code, r²SCAN relaxation, 5 runs (spin-polarised): from 13 s (10 atoms, 288 k-points, 5 steps) to 2.1 min (40 atoms, 72 k-points, 4 steps) on 16 vCPUs (Intel Xeon), summing to 3.5 min.", "Our DFT code, r²SCAN single point, 8 runs (20 atoms, 128 k-points, spin-polarised, light settings): 24 to 44 s each on 16 vCPUs (Intel Xeon), summing to 4.3 min.", "Our DFT code, r²SCAN single point (10 atoms, 256 k-points, spin-polarised, light settings): 47 s on 4 vCPUs (Intel Xeon).", "Our DFT code, r²SCAN single point with band energies (10 atoms, 576 k-points, bands at 162 k-points, spin-polarised): 20 s on 16 vCPUs (Intel Xeon).", "Our DFT code, r²SCAN single point with density of states (10 atoms, 162 k-points, 1,296-point k-mesh for the density of states, spin-polarised): 13 s on 16 vCPUs (Intel Xeon).", "Our DFT code, r²SCAN+SOC single point with density of states (10 atoms, 162 k-points, 1,296-point k-mesh for the density of states): 59 s on 16 vCPUs (Intel Xeon).", "Together these used 5.4 vCPU-hours."]}}